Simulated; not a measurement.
{"series": "Guests put into the same voids of amorphous W₅₀Si₂₀N₃₀, in which only the guest changes", "guest": "Al", "host": "amorphous W₅₀Si₂₀N₃₀", "what": "One extra Al atom, put in turn into each cell's roomiest void and the roomiest that lies 4.5 Å or more from that, and the lowest way that was found out of the place in which it comes to rest. That can be the site of a host atom, which it has pushed away. These are single hops, often uphill or with neighbours moving too, and not a path across the film.", "method": "Plane-wave PAW DFT in our DFT code, in neutral cells at the host's own lattice, with a Gaussian smearing of 0.1 eV and no vibrational terms. r²SCAN relaxed the atoms to about 0.025 eV/Å, and ran climbing-image elastic bands to 0.06, at the one k-point (¼, ¼, ¼) and without the program's default test that a top has only one unstable direction. Its energies are single points with a search for lower electronic states, on a shifted 2×2×2 mesh, with a smooth cutoff centred on 510 eV, and are extrapolated to no smearing. PBEsol and RPBE have the same structures, scaled to the host's volume in that functional, with no relaxation or search of their own, so a very low barrier can come out negative. They start from r²SCAN's state, or for a foreign guest from V to Ni afresh, with a moment on it.", "search": "The learned potential PET-MAD-S 1.6 let the guest fall, up to six times, to any lower state that it found within 2 Å or behind a barrier under 0.3 eV. It then pulled it in up to 16 directions until it rested in a well 2 Å or more away, and relaxed up to six of those paths. r²SCAN ran up to four of the lowest. From r²SCAN's start, another learned potential then made bands to up to 32 points around the guest, and r²SCAN ran up to three of the lowest. Where r²SCAN met a lower start, both searches proposed again from there, for up to six rounds in all. r²SCAN's lowest band from the last start that moves the guest 1.8 Å or more is given, with any that ends in a well preferred. In 3 of the voids a like guest's result pointed to a much lower path or site, so its path, or its whole structure with this guest in its place, was tried too, with more rounds from any lower start. ", "definitions": "The solution energy is the cell's with the guest, less the host's and that of an atom of the guest's element. Where the host relaxed to a lower state once the guest was taken out, that state is the reference (host_settled_by_eV). The barrier is the path's top over its start, and the top over the element is the sum of those two. Any settling of the glass along the path counts in its top and end. An element's reference is its crystal, relaxed in each functional: face-centred cubic Al. A rate is (kT/h) exp(−barrier/kT), with that prefactor assumed, for a guest that is already at the start. It ignores the hop back, and so is no rate of diffusion. Neighbours lie within 0.45 Å of the sum of the two covalent radii. Charges and volumes are Bader's, and are null where the program warned of unstable basins at or beside the guest, and for Be, whose charges proved erratic. Moments are Hirshfeld's, and in a host that is otherwise no magnet a small one on the cell alone may be an artefact. atoms_near lists those within 3.6 Å of the guest, by their x, y and z from it in Å. band is at the one k-point, and gives each image's distance of the guest from its start in Å, and its energy in eV. Of the other bands, an unfinished one was usually stopped as too high, so its top is no saddle, and one to no well ends under 0.05 eV below its top. band's_warnings are the program's own codes. estimated_change_at_a_relaxed_volume_eV comes from the pressures and the bulk modulus, and isn't included in any value.", "lab_check": "This missed its check. It rests on three loose measurements of Cu's activation energy, with a mark of 25% on average. The last probably includes the energy of solution, and our mean top over the element is 58% under it. We found no value that we could use for amorphous Ta–N, Ta–Si–N, Ti–Si–N, W–N or a carbide. In 32 scored cases in metallic glasses the same barrier was on average 53% off, and too low in all. So these single hops' barriers and rates shouldn't be taken for those of long-range diffusion. No solution energy was checked.", "known_errors": "Sites differ, so in nitrides and carbides a case's mean solution energy has a standard error of about 0.24 eV (34% of its typical size), and its mean barrier one of 0.23 eV (18%). In other hosts those are 0.16 eV (26%) and 0.18 eV (16%). A missed path leaves a barrier too high, and a missed site leaves a solution energy too high and usually its barrier too low. A settling of the glass that no run exposed counts as binding, and leaves a solution energy too low. The later rounds of the search lowered the first round's top by over 0.1 eV in 161 of 791 voids. In 5% of hops the motion across the top is chiefly the host's, so the barrier of the guest's own step may differ. In 15 cases, a search twice as hard from another seed moved 90 solution energies by a mean of 0.24 eV (31% of their mean size): 22 down and 14 up by over 0.1 eV, and at worst by 2.0. It moved 88 barriers by a mean of 0.29 eV (22% of their mean size): 22 down and 24 up by over 0.1 eV, and at worst by 2.5. It moved those 15 cases' mean barriers by a mean of 0.16 eV (12% of their mean size). Going from the one k-point to the mesh moved 1309 barriers of voids and vacancies by a mean of 0.05 eV (5% of their mean size), and a 3×3×3 mesh then moved 16 voids' barriers by a mean of 0.02 eV (1% of their mean size). VASP's r²SCAN, on the same structures, differed from 23 barriers by a mean of 0.005 eV (0.5% of their mean size). The test of a top's order left 13 voids' barriers unchanged, 12 of them in metallic glasses. Three more, in trial cells of nitrides, gave no comparison, as the repeat found a lower start. No larger cell was tried.", "note": "These cells have only 0.4 to 0.9 N beside each Si, against 2.2 to 3.2 in our W–Si–N glasses with more N. So fast a quench may leave too few Si–N bonds, and the effect on these values is untested.", "the_host": {"cells": "3 periodic cells with no surface, chosen from four or five for a low energy and no strong Bragg peak, though so small a cell can be partly ordered or demixed. Learned potentials quenched them from the melt (NEP89, under 1 GPa, at about 8 and 30 K/ps; PET-MAD-S 1.6 at about 200 K/ps), with springs to keep hot anions from pairing. The learned PET-MAD-S 1.6 annealed each briefly and kept whichever of 340 or more local disturbances, swaps of unlike atoms among them, lowered it, and r²SCAN relaxed it to about zero stress. Such a glass can still settle further, and a deposited film can be more porous, less pure or crystalline.", "atoms_in_a_cell": {"N": 33, "Si": 22, "W": 55}, "in_r²SCAN_without_spin": {"density_g_cm3": 13.04, "one_cell's_rough_bulk_modulus_GPa": 250, "states_at_the_Fermi_level_per_eV_and_atom": 0.35, "mean_Bader_charges_e": {"N": -1.6, "Si": 0.22, "W": 0.87}}}, "over_the_voids": {"solution_energy_eV": {"count": 6, "mean": {"r²SCAN": -0.39, "PBEsol": -0.51, "RPBE": -0.26}, "r²SCAN's_standard_error": 0.34, "methods'_agreement_beyond_0.05_eV": {"on_each_member's_sign": {"agree": 6, "disagree": 0}, "on_each_pair's_order": {"agree": 14, "disagree": 0, "too_close_to_tell": 1}}}, "barrier_eV": {"count": 6, "mean": {"r²SCAN": 1.52, "PBEsol": 1.5, "RPBE": 1.36}, "r²SCAN's_range": [0.23, 2.14], "r²SCAN's_standard_error": 0.29, "methods'_agreement_beyond_0.05_eV": {"on_each_member's_sign": {"agree": 6, "disagree": 0}, "on_each_pair's_order": {"agree": 13, "disagree": 0, "too_close_to_tell": 2}}}, "top_over_the_element_eV": {"count": 6, "mean": {"r²SCAN": 1.14, "PBEsol": 1.0, "RPBE": 1.1}, "r²SCAN's_range": [0.06], "r²SCAN's_standard_error": 0.41, "methods'_agreement_beyond_0.05_eV": {"on_each_member's_sign": {"agree": 4, "disagree": 1, "too_close_to_tell": 1}, "on_each_pair's_order": {"agree": 14, "disagree": 1}}}}, "voids": [{"cell": 1, "solution_energy_eV": {"r²SCAN": 0.14, "PBEsol": 0.11, "RPBE": 0.25}, "barrier_eV": {"r²SCAN": 1.24, "PBEsol": 1.17, "RPBE": 1.05}, "top_over_the_element_eV": {"r²SCAN": 1.37, "PBEsol": 1.28, "RPBE": 1.3}, "end_over_start_eV": {"r²SCAN": 1.18, "PBEsol": 1.19, "RPBE": 1.0}, "log10_of_the_hop's_rate_per_s": {"100 °C": {"r²SCAN": -3.8, "PBEsol": -3.0, "RPBE": -1.3, "spread": 2.5}, "400 °C": {"r²SCAN": 3.9, "PBEsol": 4.4, "RPBE": 5.3, "spread": 1.4}}, "in_r²SCAN": {"start's_distance_from_the_void_Å": 0.1, "at_the_start": {"neighbours": {"N": {"count": 2, "shortest_Å": 1.97, "mean_Å": 2.02}, "Si": {"count": 3, "shortest_Å": 2.6, "mean_Å": 2.65}, "W": {"count": 8, "shortest_Å": 2.65, "mean_Å": 2.94}}, "charge_e": 2.23, "volume_Å³": 4.6, "moment_μB": 0.0, "atoms_near": "N 0.01 -1.91 -0.49; N 0.32 -0.53 1.97; N 2.38 -0.43 0.04; Si -2.46 0.65 0.55; W 2.11 1.59 -0.25; Si 0.01 2.43 1.06; W -1.86 0.43 -1.86; W 1.39 -2.02 1.04; Si 0.66 1.43 -2.18; W -2.01 -2.02 -0.04; W -0.15 -1.67 -2.51; W 1.63 0.97 2.56; W 2.32 -1.08 -1.91; W -1.44 -0.09 2.92"}, "host_atoms_displaced_over_1_Å_at_the_start": {}, "rise_in_the_cell's_pressure_on_insertion_GPa": 2.15, "estimated_change_at_a_relaxed_volume_eV": {"solution_energy": -0.07, "barrier": -0.09}, "at_the_top": {"neighbours": {"Si": {"count": 3, "shortest_Å": 2.33, "mean_Å": 2.42}, "W": {"count": 6, "shortest_Å": 2.53, "mean_Å": 2.72}}, "charge_e": 2.06, "volume_Å³": 5.0, "moment_μB": 0.0}, "moving_most_across_the_top": "W, 2.7 Å from the guest", "at_the_end": {"neighbours": {"Si": {"count": 3, "shortest_Å": 2.35, "mean_Å": 2.47}, "W": {"count": 5, "shortest_Å": 2.51, "mean_Å": 2.64}}, "charge_e": 1.99, "volume_Å³": 5.3, "moment_μB": 0.0}, "jump_Å": 2.25, "neighbours_left_behind": 8, "other_atoms_that_moved_over_1_Å": [], "band": [[0.0, 0.0], [0.2, 0.25], [0.6, 0.64], [1.3, 1.0], [1.7, 0.99], [1.7, 1.16], [1.9, 1.13], [2.1, 1.33], [2.2, 1.25]], "other_bands'_tops_eV": ["1.90 (unfinished)", "2.34 (unfinished)", "3.06 (unfinished)"], "proposed_paths_that_gave_no_band": 1, "moved_with_spin": false, "rise_in_the_cell's_pressure_from_start_to_top_GPa": 0.98}}, {"cell": 1, "doubts": ["Some of these results are doubtful; see the notes after them."], "solution_energy_eV": {"r²SCAN": -1.28, "PBEsol": -1.18, "RPBE": -0.9}, "barrier_eV": {"r²SCAN": 2.12, "PBEsol": 1.81, "RPBE": 1.87}, "top_over_the_element_eV": {"r²SCAN": 0.84, "PBEsol": 0.63, "RPBE": 0.96}, "end_over_start_eV": {"r²SCAN": 1.9, "PBEsol": 1.65, "RPBE": 1.72}, "log10_of_the_hop's_rate_per_s": {"100 °C": {"r²SCAN": -15.7, "PBEsol": -11.6, "RPBE": -12.3, "spread": 4.1}, "400 °C": {"r²SCAN": -2.7, "PBEsol": -0.4, "RPBE": -0.8, "spread": 2.3}}, "host_settled_by_eV": {"r²SCAN": 1.08}, "in_r²SCAN": {"start's_distance_from_the_void_Å": 0.2, "at_the_start": {"neighbours": {"N": {"count": 3, "shortest_Å": 1.89, "mean_Å": 1.92}, "Si": {"count": 2, "shortest_Å": 2.52, "mean_Å": 2.6}, "W": {"count": 4, "shortest_Å": 2.59, "mean_Å": 2.71}}, "charge_e": 2.38, "volume_Å³": 4.0, "moment_μB": 0.0, "atoms_near": "N 1.80 0.51 0.31; N 0.56 -1.81 0.33; N -0.49 1.80 -0.54; Si -2.00 -1.16 -1.01; W -1.32 -1.63 1.52; W -0.82 0.80 -2.43; Si -0.32 0.63 2.59; W 0.89 2.31 1.05; W 2.51 -1.37 -0.37; Si 1.63 -0.26 -2.64; Si -1.92 2.57 0.20; N -2.83 -0.20 1.54; W 2.89 1.49 -1.10; W -0.22 -3.49 -0.41"}, "host_atoms_displaced_over_1_Å_at_the_start": {"W": 1}, "rise_in_the_cell's_pressure_on_insertion_GPa": 1.25, "estimated_change_at_a_relaxed_volume_eV": {"solution_energy": 0.0, "barrier": 0.01}, "at_the_top": {"neighbours": {"N": {"count": 2, "shortest_Å": 1.92, "mean_Å": 2.05}, "Si": {"count": 3, "shortest_Å": 2.4, "mean_Å": 2.49}, "W": {"count": 4, "shortest_Å": 2.58, "mean_Å": 2.75}}, "charge_e": 2.22, "volume_Å³": 4.7, "moment_μB": 0.0, "atoms_near": "N -1.43 -1.26 0.25; N 0.93 0.65 -1.85; Si 1.83 -1.15 1.03; N -0.63 0.01 2.32; Si -0.66 1.50 -1.89; Si -1.75 1.09 1.53; W 2.34 1.03 -0.33; W -2.63 0.26 -0.75; W -0.01 -2.79 -0.04; W -0.09 2.83 0.48; W -1.71 -1.75 2.21; Si -0.70 -2.11 -2.45; N -2.26 -1.28 -2.16; N 3.17 -0.68 -1.11"}, "moving_most_across_the_top": "the guest", "at_the_end": {"neighbours": {"N": {"count": 2, "shortest_Å": 1.91, "mean_Å": 1.93}, "Si": {"count": 2, "shortest_Å": 2.38, "mean_Å": 2.41}, "W": {"count": 5, "shortest_Å": 2.61, "mean_Å": 2.88}}, "charge_e": 2.22, "volume_Å³": 4.8, "moment_μB": 0.0}, "jump_Å": 2.51, "neighbours_left_behind": 6, "other_atoms_that_moved_over_1_Å": ["Si 1.7"], "band": [[0.0, 0.0], [0.0, 0.46], [0.1, 0.8], [1.1, 2.01], [1.5, 2.07], [2.1, 2.08], [2.5, 1.9]], "other_bands'_tops_eV": ["2.28", "3.18", "3.33 (unfinished)", "3.34 (unfinished)", "3.71 (unfinished)", "4.12 (unfinished)"], "proposed_paths_that_gave_no_band": 1, "moved_with_spin": false, "rise_in_the_cell's_pressure_from_start_to_top_GPa": -0.7}, "notes_on_the_results": {"doubts": ["The host settled by 1.1 eV around this guest, so its cell is no longer quite the one that other guests met."]}}, {"cell": 2, "barrier_eV": {"r²SCAN": 0.23, "PBEsol": 0.22, "RPBE": 0.18}, "end_over_start_eV": {"r²SCAN": -0.01, "PBEsol": 0.1, "RPBE": 0.07}, "log10_of_the_hop's_rate_per_s": {"100 °C": {"r²SCAN": 9.7, "PBEsol": 9.9, "RPBE": 10.5, "spread": 0.8}, "400 °C": {"r²SCAN": 11.4, "PBEsol": 11.5, "RPBE": 11.8, "spread": 0.4}}, "in_r²SCAN": {"start's_distance_from_the_void_Å": 2.4, "at_the_start": {"neighbours": {"N": {"count": 2, "shortest_Å": 2.01, "mean_Å": 2.11}, "Si": {"count": 2, "shortest_Å": 2.49, "mean_Å": 2.56}, "W": {"count": 7, "shortest_Å": 2.66, "mean_Å": 2.82}}, "charge_e": 2.02, "volume_Å³": 5.7, "moment_μB": 0.0}, "host_atoms_displaced_over_1_Å_at_the_start": {}, "rise_in_the_cell's_pressure_on_insertion_GPa": 0.8, "estimated_change_at_a_relaxed_volume_eV": {"solution_energy": -0.01, "barrier": 0.0}, "at_the_top": {"neighbours": {"N": {"count": 1, "shortest_Å": 2.02, "mean_Å": 2.02}, "Si": {"count": 3, "shortest_Å": 2.51, "mean_Å": 2.6}, "W": {"count": 5, "shortest_Å": 2.5, "mean_Å": 2.83}}, "charge_e": 1.78, "volume_Å³": 7.2, "moment_μB": 0.0, "atoms_near": "N 1.72 1.06 -0.05; W 1.31 0.47 -2.08; Si -2.13 0.83 1.05; Si -0.27 -0.29 2.51; W 1.12 1.72 1.76; Si -0.51 2.14 -1.63; N 0.33 -2.75 0.04; W -1.70 -2.23 0.34; W 0.64 -2.04 -1.91; N -1.44 -2.29 -1.76; W 3.26 -0.20 0.21; N 0.15 -0.58 -3.39; W 2.36 -2.61 0.19; Si 2.35 -1.10 2.40; W 0.22 -2.84 2.15"}, "moving_most_across_the_top": "the guest", "at_the_end": {"neighbours": {"N": {"count": 1, "shortest_Å": 2.08, "mean_Å": 2.08}, "Si": {"count": 2, "shortest_Å": 2.49, "mean_Å": 2.54}, "W": {"count": 6, "shortest_Å": 2.61, "mean_Å": 2.68}}, "charge_e": 1.82, "volume_Å³": 6.4, "moment_μB": 0.0}, "jump_Å": 2.12, "neighbours_left_behind": 7, "other_atoms_that_moved_over_1_Å": [], "band": [[0.0, 0.0], [0.3, 0.11], [0.7, 0.24], [1.2, 0.11], [1.7, 0.09], [1.9, 0.23], [2.1, 0.17]], "band's_warnings": ["neb_end_point"], "other_bands'_tops_eV": ["0.54", "1.60 (unfinished)", "1.78 (unfinished)", "1.81 (unfinished)", "1.92 (unfinished)"], "moved_with_spin": false, "rise_in_the_cell's_pressure_from_start_to_top_GPa": 0.14}}, {"cell": 2, "took_the_site_of_a_host_atom": "W", "solution_energy_eV": {"PBEsol": -1.49, "RPBE": -1.23}, "barrier_eV": {"r²SCAN": 1.58, "PBEsol": 1.65, "RPBE": 1.22}, "top_over_the_element_eV": {"PBEsol": 0.16, "RPBE": -0.02}, "end_over_start_eV": {"r²SCAN": 0.86, "PBEsol": 0.89, "RPBE": 0.53}, "log10_of_the_hop's_rate_per_s": {"100 °C": {"r²SCAN": -8.4, "PBEsol": -9.4, "RPBE": -3.5, "spread": 5.9}, "400 °C": {"r²SCAN": 1.3, "PBEsol": 0.8, "RPBE": 4.0, "spread": 3.2}}, "in_r²SCAN": {"start's_distance_from_the_void_Å": 2.0, "at_the_start": {"neighbours": {"N": {"count": 3, "shortest_Å": 1.83, "mean_Å": 1.87}, "W": {"count": 6, "shortest_Å": 2.66, "mean_Å": 2.88}}, "charge_e": 2.43, "volume_Å³": 3.8, "moment_μB": 0.0, "atoms_near": "N 1.75 -0.10 0.53; N -1.34 1.24 0.31; N -0.10 0.13 -1.91; N -0.15 0.15 2.50; W -0.07 -2.62 0.46; W -0.61 -1.85 -1.97; W -1.96 -0.41 1.95; W -2.09 0.78 -1.70; N 1.25 2.42 1.11; Si -2.44 -1.66 -0.28; W 1.66 -0.88 2.44; W 2.65 -1.75 -0.01; W 1.64 0.10 -2.90; N 0.06 3.14 -1.30; W 2.98 1.41 0.87; W -0.57 3.33 0.61"}, "host_atoms_displaced_over_1_Å_at_the_start": {"N": 1, "Si": 2, "W": 1}, "rise_in_the_cell's_pressure_on_insertion_GPa": 0.26, "estimated_change_at_a_relaxed_volume_eV": {"solution_energy": 0.0, "barrier": -0.13}, "at_the_top": {"neighbours": {"N": {"count": 2, "shortest_Å": 1.75, "mean_Å": 1.8}, "Si": {"count": 1, "shortest_Å": 2.47, "mean_Å": 2.47}, "W": {"count": 4, "shortest_Å": 2.45, "mean_Å": 2.85}}, "charge_e": 2.34, "volume_Å³": 4.5, "moment_μB": 0.0, "atoms_near": "N -0.15 1.50 -0.89; N 0.89 0.04 1.61; W 0.29 -2.03 1.34; Si -1.14 -1.92 -1.07; N -2.48 0.50 0.53; N 2.70 -0.30 -0.36; W -0.83 0.76 -2.72; W 1.94 -2.07 -0.87; W -1.94 2.28 -0.48; N 0.13 2.82 1.64; N 2.25 2.42 0.20; W 2.84 -0.87 1.60; W 1.85 1.85 2.15; W -3.14 0.01 -1.28; W 0.55 3.37 -0.39; W 0.64 -1.69 -3.05; N 1.06 0.26 -3.40"}, "moving_most_across_the_top": "the guest", "at_the_end": {"neighbours": {"N": {"count": 3, "shortest_Å": 1.86, "mean_Å": 1.88}, "Si": {"count": 1, "shortest_Å": 2.74, "mean_Å": 2.74}, "W": {"count": 5, "shortest_Å": 2.55, "mean_Å": 2.95}}, "charge_e": 2.36, "volume_Å³": 4.5, "moment_μB": 0.0}, "jump_Å": 2.64, "neighbours_left_behind": 7, "other_atoms_that_moved_over_1_Å": ["W 1.9", "W 1.2", "W 1.1", "Si 1.0"], "band": [[0.0, 0.0], [0.1, 0.67], [0.2, 1.14], [0.3, 1.14], [0.7, 1.11], [0.7, 0.6], [0.8, 0.86], [1.6, 1.65], [2.5, 0.91], [2.6, 0.69], [2.6, 0.89]], "band's_warnings": ["neb_end_point"], "other_bands'_tops_eV": ["2.19", "2.86", "2.18 (unfinished)", "2.52 (unfinished)", "3.95 (unfinished)"], "moved_with_spin": false, "rise_in_the_cell's_pressure_from_start_to_top_GPa": 2.41}}, {"cell": 3, "solution_energy_eV": {"r²SCAN": -0.16, "PBEsol": -0.54, "RPBE": -0.23}, "barrier_eV": {"r²SCAN": 2.14, "PBEsol": 2.4, "RPBE": 2.1}, "top_over_the_element_eV": {"r²SCAN": 1.98, "PBEsol": 1.86, "RPBE": 1.87}, "end_over_start_eV": {"r²SCAN": 1.54, "PBEsol": 1.79, "RPBE": 1.56}, "log10_of_the_hop's_rate_per_s": {"100 °C": {"r²SCAN": -16.0, "PBEsol": -19.5, "RPBE": -15.5, "spread": 4.0}, "400 °C": {"r²SCAN": -2.9, "PBEsol": -4.8, "RPBE": -2.6, "spread": 2.2}}, "in_r²SCAN": {"start's_distance_from_the_void_Å": 0.9, "at_the_start": {"neighbours": {"N": {"count": 2, "shortest_Å": 1.89, "mean_Å": 2.0}, "Si": {"count": 1, "shortest_Å": 2.55, "mean_Å": 2.55}, "W": {"count": 5, "shortest_Å": 2.69, "mean_Å": 2.85}}, "charge_e": 1.96, "volume_Å³": 6.2, "moment_μB": 0.0}, "host_atoms_displaced_over_1_Å_at_the_start": {"N": 2, "W": 1}, "rise_in_the_cell's_pressure_on_insertion_GPa": 1.14, "estimated_change_at_a_relaxed_volume_eV": {"solution_energy": -0.03, "barrier": -0.13}, "at_the_top": {"neighbours": {"N": {"count": 2, "shortest_Å": 1.9, "mean_Å": 1.99}, "W": {"count": 6, "shortest_Å": 2.4, "mean_Å": 2.65}}, "charge_e": 1.97, "volume_Å³": 6.2, "moment_μB": 0.0}, "moving_most_across_the_top": "the guest", "at_the_end": {"neighbours": {"N": {"count": 2, "shortest_Å": 1.87, "mean_Å": 1.94}, "Si": {"count": 1, "shortest_Å": 2.35, "mean_Å": 2.35}, "W": {"count": 7, "shortest_Å": 2.5, "mean_Å": 2.76}}, "charge_e": 2.17, "volume_Å³": 4.6, "moment_μB": 0.0}, "jump_Å": 3.35, "neighbours_left_behind": 6, "other_atoms_that_moved_over_1_Å": [], "band": [[0.0, 0.0], [0.4, 0.07], [0.8, 0.44], [1.4, 1.71], [1.9, 2.08], [2.8, 1.94], [3.4, 1.45]], "other_bands'_tops_eV": ["2.14", "2.14", "2.31 (unfinished)", "2.91 (unfinished)", "3.63 (unfinished)"], "moved_with_spin": false, "rise_in_the_cell's_pressure_from_start_to_top_GPa": 1.67}}, {"cell": 3, "solution_energy_eV": {"PBEsol": 0.56, "RPBE": 0.73}, "barrier_eV": {"PBEsol": 1.77, "RPBE": 1.73}, "top_over_the_element_eV": {"PBEsol": 2.33, "RPBE": 2.45}, "end_over_start_eV": {"PBEsol": 0.78, "RPBE": 0.69}, "log10_of_the_hop's_rate_per_s": {"100 °C": {"r²SCAN": -12.0, "PBEsol": -11.0, "RPBE": -10.4, "spread": 1.6}, "400 °C": {"r²SCAN": -0.6, "PBEsol": -0.1, "RPBE": 0.2, "spread": 0.8}}, "in_r²SCAN": {"start's_distance_from_the_void_Å": 0.3, "at_the_start": {"neighbours": {"N": {"count": 2, "shortest_Å": 1.96, "mean_Å": 2.0}, "Si": {"count": 2, "shortest_Å": 2.45, "mean_Å": 2.5}, "W": {"count": 7, "shortest_Å": 2.51, "mean_Å": 2.7}}, "charge_e": 2.13, "volume_Å³": 4.5, "moment_μB": 0.0}, "host_atoms_displaced_over_1_Å_at_the_start": {}, "rise_in_the_cell's_pressure_on_insertion_GPa": 1.83, "estimated_change_at_a_relaxed_volume_eV": {"solution_energy": -0.07, "barrier": -0.05}, "at_the_top": {"neighbours": {"N": {"count": 2, "shortest_Å": 2.28, "mean_Å": 2.31}, "Si": {"count": 2, "shortest_Å": 2.26, "mean_Å": 2.47}, "W": {"count": 9, "shortest_Å": 2.51, "mean_Å": 2.91}}, "charge_e": 1.9, "volume_Å³": 5.8, "moment_μB": 0.0, "atoms_near": "Si 2.00 0.78 -0.71; N -0.13 -2.04 -1.01; N -0.62 2.16 0.64; W 0.27 -2.30 0.96; W -1.82 1.50 -0.98; W -1.80 0.75 1.78; N -2.24 -0.53 -1.35; Si -2.36 -1.21 0.33; W 1.91 -1.63 -1.22; W 0.61 2.83 -0.91; W 0.63 0.83 -2.89; W -0.87 -1.31 -2.73; W 0.81 -0.34 3.08; W 0.77 2.29 2.13; Si -1.30 -1.46 2.87"}, "moving_most_across_the_top": "the guest", "at_the_end": {"neighbours": {"Si": {"count": 1, "shortest_Å": 2.26, "mean_Å": 2.26}, "W": {"count": 8, "shortest_Å": 2.47, "mean_Å": 2.71}}, "charge_e": 1.92, "volume_Å³": 5.7, "moment_μB": 0.0}, "jump_Å": 2.33, "neighbours_left_behind": 8, "other_atoms_that_moved_over_1_Å": ["Si 1.9"], "band": [[0.0, 0.0], [0.1, 0.33], [0.1, 1.07], [0.2, 1.55], [0.8, 1.9], [1.4, 1.52], [1.9, 1.09], [2.3, 0.79]], "other_bands'_tops_eV": ["1.90", "1.95", "2.23", "2.40 (unfinished)", "3.01 (unfinished)"], "moved_with_spin": false, "rise_in_the_cell's_pressure_from_start_to_top_GPa": 0.6}}], "run_times": ["a search for paths on the learned potential PET-MAD-S 1.6 (111 atoms): 5,726 s on 16 vCPUs (AMD EPYC).", "r²SCAN relaxations and elastic bands in our DFT code, for a guest in a void, 14 runs (111 atoms): 54 to 161 s each on one H200.", "searches for saddles and their ends with a learned potential, and not DFT, 8 runs (111 atoms): 65 to 173 s each on one shared H100.", "searches for lower electronic states, and single points in r²SCAN, PBEsol and RPBE, in our DFT code, 10 runs (110 to 111 atoms): 29 to 110 s each on one H200.", "a search for paths on the learned potential PET-MAD-S 1.6, 2 runs (111 atoms): 1,686 to 2,241 s each on 4 vCPUs (AMD EPYC).", "r²SCAN relaxations and elastic bands in our DFT code, for a guest in a void, 5 runs (111 atoms): 15 to 64 s each on one H100.", "searches for lower electronic states, and single points in r²SCAN, PBEsol and RPBE, in our DFT code (111 atoms): 83 s on one H100.", "r²SCAN relaxation of an element's crystal in our DFT code (1 atoms): 6 s on 8 vCPUs (AMD EPYC).", "PBEsol relaxation of an element's crystal in our DFT code (1 atoms): 5 s on 8 vCPUs (AMD EPYC).", "RPBE relaxation of an element's crystal in our DFT code (1 atoms): 6 s on 8 vCPUs (AMD EPYC)."]}